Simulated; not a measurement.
{"formula": "CrCoGe", "space_group": "Pnma", "property": "band gap", "method": {"name": "HSE06, without phonons or spin–orbit coupling", "program": "dft", "known_error": "In our tests HSE06 closed several narrow gaps, of up to 0.3 eV, and an optical one of 0.75 eV. A zero can also be false where the real crystal has a lower symmetry."}, "notes": ["The remaining notes are on the crystal's structure and ground state.", "r²SCAN can choose the wrong magnetic order, or give one to a crystal that really has none."], "caution": "Some of these results are doubtful; see the notes after them.", "structure": {"cell": {"a": 5.996, "b": 3.782, "c": 6.903}, "sites": [["Cr", "4c", 0.02, 0.25, 0.188], ["Co", "4c", 0.1476, 0.25, 0.5596], ["Ge", "4c", 0.2676, 0.25, 0.8784]], "relaxed_in": "r²SCAN", "starting_structure": "a calculated one from the Open Quantum Materials Database"}, "values": {"band_gap_eV": 0.0}, "ground_state": {"method": "r²SCAN", "program": "dft", "energy_above_hull_meV_per_atom": 0, "band_gap_eV": 0.14, "magnetic_order": "antiferromagnetic"}, "notes_on_the_results": {"notes": ["The valence and conduction bands overlap, by at least 0.48 eV.", "The moments change markedly in HSE06: one on Co is 1.33 μB, against 0.43 μB in r²SCAN.", "The remaining notes are on the crystal's structure and ground state.", "Calculated moments can open a gap as narrow as this crystal's in one that is really a metal, as r²SCAN's do in TaSe₂, though a real gap may also be wider."]}, "run_times": {"this_property": ["HSE06 single point with band energies (12 atoms, 54 k-points, bands at 9 k-points, spin-polarised): 1.9 min on 16 vCPUs (Intel Xeon).", "HSE06 single point (12 atoms, 54 k-points, spin-polarised): 57 s on 16 vCPUs (Intel Xeon).", "Together these used 46 vCPU-minutes."]}}